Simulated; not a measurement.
{"series": "On fluorinated monoclinic ZrO₂(-111), with 18.0 F per nm², a reagent hands one Cl to one Zr atom that has 1 already, and leaves with one of the surface's halogen atoms", "what_changes": "the reagent", "about": "These values are gathered from the members' own records, and the series may have further members that aren't given here. A pair of members is compared in the methods that have both. The methods disagree on it if two put it in opposite orders, each by more than any stated margin, and it's otherwise too close to tell if one is within that margin. Signs are counted likewise. A percentage is null where the mean size is within the margin. Agreement between methods doesn't show that they're right.", "quantities": [{"quantity": "the barrier from the lowest earlier minimum on the surface to the saddle, in eV", "methods_and_checks": ["A model of a step in thermal atomic layer etching. Materials and reagents are varied systematically, so this pair needn't be a known or workable etch. A star marks what is bound to the surface. Each gas is the one written molecule, though some would condense or form dimers, as those of Al and Ga do strongly. Plane-wave PAW DFT on slabs in the DFT code, with no zero-point terms. A learned potential proposed the structures, r²SCAN+rVV10 converged them, and any other method is a single point on those. This sort missed our check against the temperatures at which chlorosilanes begin to exchange Cl for F on fluoride powders, which tests only an order. Over 14 cases, the path's highest point over the free reagent in r²SCAN+rVV10 put 16 of 22 like pairs (73%) in the measured order, where the mark was 75% and chance gives 50%. No other reagent or sort of surface was tested. Si(CH₃)₄, which doesn't react, lay above SiCl₄ on 5 of the 5 fluorides that have both values, where the mark was 5 of 6. No single step's measured barrier was found. RPBE has no dispersion term, so can put a state that dispersion binds, as it does a large adsorbed molecule, far too high. The methods' agreement is therefore also counted without it. A search with twice the effort and another seed led DFT to a highest saddle or a product over 0.1 eV lower in 8 of 28 repeated cases (by up to 1.19 eV), and to another sort of outcome in 3. On bare oxides alone, it found a lower one in 4 of 7. "], "members": [{"member": "AlCl(CH₃)₂", "note": "F* + AlCl(CH₃)₂ → Cl* + AlF(CH₃)₂. Al goes to a bridging F that isn't bonded to that Zr atom. In r²SCAN+rVV10 this path's own products lie 0.8 eV above the saddle. In r²SCAN+rVV10 another proposed path, which wasn't followed, has a saddle 0.6 eV lower. Once the gas had left, the ligand moved to another atom. Its own record lists a doubt.", "r²SCAN+rVV10": 0.76, "HSE06-D3(BJ)": 0.94, "rev-vdW-DF2": 0.81, "RPBE": 0.97, "ωB97M-V": 0.76}, {"member": "BCl₃", "note": "F* + BCl₃ → Cl* + BFCl₂. B goes to a bridging F that isn't bonded to that Zr atom. The path also pulls the metal atom from its site. In r²SCAN+rVV10 another proposed path, which wasn't followed, has a saddle 0.3 eV lower. Its own record lists a doubt.", "r²SCAN+rVV10": 0.93, "HSE06-D3(BJ)": 0.86, "rev-vdW-DF2": 0.79, "RPBE": 0.42, "ωB97M-V": 1.0}, {"member": "SiCl₄", "note": "F* + SiCl₄ → Cl* + SiFCl₃. Si goes to a terminal F that isn't bonded to that Zr atom. The path starts after a move of one of the surface's Cl, whose barrier is unknown. In r²SCAN+rVV10 this path's own products lie 0.4 eV above the saddle. No path was converged up to one of its minima, so a higher saddle may lie there. Its path ends far above the lowest product."}, {"member": "TiCl₄", "note": "F* + TiCl₄ → Cl* + TiFCl₃. Ti goes to a bridging F that isn't bonded to that Zr atom. In r²SCAN+rVV10 this path's own products lie 0.4 eV above the saddle. Once the gas had left, the ligand moved to another atom. Its path's highest saddle is another motion's."}], "agreement": {"margin": 0.03, "all methods but RPBE": {"on_each_member's_sign": {"agree": 2, "disagree": 0}, "on_each_pair's_order": {"agree": 0, "disagree": 1}}, "all methods": {"on_each_member's_sign": {"agree": 2, "disagree": 0}, "on_each_pair's_order": {"agree": 0, "disagree": 1}}, "HSE06-D3(BJ) against r²SCAN+rVV10": {"on_each_member's_sign": {"agree": 2, "disagree": 0}, "on_each_pair's_order": {"agree": 0, "disagree": 1}, "mean_difference": 0.055, "mean_absolute_difference_as_percent_of_the_mean_size": 14.8, "mean_absolute_difference_in_changes_between_members_as_percent_of_their_mean_size": 147.1}, "rev-vdW-DF2 against r²SCAN+rVV10": {"on_each_member's_sign": {"agree": 2, "disagree": 0}, "on_each_pair's_order": {"agree": 0, "disagree": 0, "too_close_to_tell": 1}, "mean_difference": -0.045, "mean_absolute_difference_as_percent_of_the_mean_size": 11.2, "mean_absolute_difference_in_changes_between_members_as_percent_of_their_mean_size": 111.8}, "ωB97M-V against r²SCAN+rVV10": {"on_each_member's_sign": {"agree": 2, "disagree": 0}, "on_each_pair's_order": {"agree": 1, "disagree": 0}, "mean_difference": 0.035, "mean_absolute_difference_as_percent_of_the_mean_size": 4.1, "mean_absolute_difference_in_changes_between_members_as_percent_of_their_mean_size": 41.2}, "RPBE against r²SCAN+rVV10": {"on_each_member's_sign": {"agree": 2, "disagree": 0}, "on_each_pair's_order": {"agree": 0, "disagree": 1}, "mean_difference": -0.15, "mean_absolute_difference_as_percent_of_the_mean_size": 42.6, "mean_absolute_difference_in_changes_between_members_as_percent_of_their_mean_size": 423.5}}}, {"quantity": "the largest rise on the whole way from the reactants to the products, any desorption included, in eV", "methods_and_checks": ["A model of a step in thermal atomic layer etching. Materials and reagents are varied systematically, so this pair needn't be a known or workable etch. A star marks what is bound to the surface. Each gas is the one written molecule, though some would condense or form dimers, as those of Al and Ga do strongly. Plane-wave PAW DFT on slabs in the DFT code, with no zero-point terms. A learned potential proposed the structures, r²SCAN+rVV10 converged them, and any other method is a single point on those. This sort missed our check against the temperatures at which chlorosilanes begin to exchange Cl for F on fluoride powders, which tests only an order. Over 14 cases, the path's highest point over the free reagent in r²SCAN+rVV10 put 16 of 22 like pairs (73%) in the measured order, where the mark was 75% and chance gives 50%. No other reagent or sort of surface was tested. Si(CH₃)₄, which doesn't react, lay above SiCl₄ on 5 of the 5 fluorides that have both values, where the mark was 5 of 6. No single step's measured barrier was found. RPBE has no dispersion term, so can put a state that dispersion binds, as it does a large adsorbed molecule, far too high. The methods' agreement is therefore also counted without it. A search with twice the effort and another seed led DFT to a highest saddle or a product over 0.1 eV lower in 8 of 28 repeated cases (by up to 1.19 eV), and to another sort of outcome in 3. On bare oxides alone, it found a lower one in 4 of 7. "], "members": [{"member": "AlCl(CH₃)₂", "note": "F* + AlCl(CH₃)₂ → Cl* + AlF(CH₃)₂. Al goes to a bridging F that isn't bonded to that Zr atom. In r²SCAN+rVV10 this path's own products lie 0.8 eV above the saddle. In r²SCAN+rVV10 another proposed path, which wasn't followed, has a saddle 0.6 eV lower. Once the gas had left, the ligand moved to another atom. In r²SCAN+rVV10 it is the leaving molecule's desorption (with any later settling of the surface), after the exchange, from the most strongly bound state that a separate search found, into which no path was calculated. Along the path alone it's 1.54 eV. Its own record lists a doubt.", "r²SCAN+rVV10": 1.96, "HSE06-D3(BJ)": 2.01, "rev-vdW-DF2": 1.62, "RPBE": 0.97, "ωB97M-V": 1.99}, {"member": "BCl₃", "note": "F* + BCl₃ → Cl* + BFCl₂. B goes to a bridging F that isn't bonded to that Zr atom. The path also pulls the metal atom from its site. In r²SCAN+rVV10 another proposed path, which wasn't followed, has a saddle 0.3 eV lower. Its own record lists a doubt.", "r²SCAN+rVV10": 0.93, "HSE06-D3(BJ)": 0.86, "rev-vdW-DF2": 0.79, "RPBE": 0.73, "ωB97M-V": 1.0}, {"member": "SiCl₄", "note": "F* + SiCl₄ → Cl* + SiFCl₃. Si goes to a terminal F that isn't bonded to that Zr atom. The path starts after a move of one of the surface's Cl, whose barrier is unknown. In r²SCAN+rVV10 this path's own products lie 0.4 eV above the saddle. No path was converged up to one of its minima, so a higher saddle may lie there. Its path ends far above the lowest product."}, {"member": "TiCl₄", "note": "No reliable value was found."}], "agreement": {"margin": 0.03, "all methods but RPBE": {"on_each_member's_sign": {"agree": 2, "disagree": 0}, "on_each_pair's_order": {"agree": 1, "disagree": 0}}, "all methods": {"on_each_member's_sign": {"agree": 2, "disagree": 0}, "on_each_pair's_order": {"agree": 1, "disagree": 0}}, "HSE06-D3(BJ) against r²SCAN+rVV10": {"on_each_member's_sign": {"agree": 2, "disagree": 0}, "on_each_pair's_order": {"agree": 1, "disagree": 0}, "mean_difference": -0.01, "mean_absolute_difference_as_percent_of_the_mean_size": 4.2, "mean_absolute_difference_in_changes_between_members_as_percent_of_their_mean_size": 11.7}, "rev-vdW-DF2 against r²SCAN+rVV10": {"on_each_member's_sign": {"agree": 2, "disagree": 0}, "on_each_pair's_order": {"agree": 1, "disagree": 0}, "mean_difference": -0.24, "mean_absolute_difference_as_percent_of_the_mean_size": 16.6, "mean_absolute_difference_in_changes_between_members_as_percent_of_their_mean_size": 19.4}, "ωB97M-V against r²SCAN+rVV10": {"on_each_member's_sign": {"agree": 2, "disagree": 0}, "on_each_pair's_order": {"agree": 1, "disagree": 0}, "mean_difference": 0.05, "mean_absolute_difference_as_percent_of_the_mean_size": 3.5, "mean_absolute_difference_in_changes_between_members_as_percent_of_their_mean_size": 3.9}, "RPBE against r²SCAN+rVV10": {"on_each_member's_sign": {"agree": 2, "disagree": 0}, "on_each_pair's_order": {"agree": 1, "disagree": 0}, "mean_difference": -0.595, "mean_absolute_difference_as_percent_of_the_mean_size": 41.2, "mean_absolute_difference_in_changes_between_members_as_percent_of_their_mean_size": 76.7}}}, {"quantity": "the saddle's energy from the gas, in eV", "methods_and_checks": ["A model of a step in thermal atomic layer etching. Materials and reagents are varied systematically, so this pair needn't be a known or workable etch. A star marks what is bound to the surface. Each gas is the one written molecule, though some would condense or form dimers, as those of Al and Ga do strongly. Plane-wave PAW DFT on slabs in the DFT code, with no zero-point terms. A learned potential proposed the structures, r²SCAN+rVV10 converged them, and any other method is a single point on those. This sort missed our check against the temperatures at which chlorosilanes begin to exchange Cl for F on fluoride powders, which tests only an order. Over 14 cases, the path's highest point over the free reagent in r²SCAN+rVV10 put 16 of 22 like pairs (73%) in the measured order, where the mark was 75% and chance gives 50%. No other reagent or sort of surface was tested. Si(CH₃)₄, which doesn't react, lay above SiCl₄ on 5 of the 5 fluorides that have both values, where the mark was 5 of 6. No single step's measured barrier was found. RPBE has no dispersion term, so can put a state that dispersion binds, as it does a large adsorbed molecule, far too high. The methods' agreement is therefore also counted without it. A search with twice the effort and another seed led DFT to a highest saddle or a product over 0.1 eV lower in 8 of 28 repeated cases (by up to 1.19 eV), and to another sort of outcome in 3. On bare oxides alone, it found a lower one in 4 of 7. "], "members": [{"member": "AlCl(CH₃)₂", "note": "F* + AlCl(CH₃)₂ → Cl* + AlF(CH₃)₂. Al goes to a bridging F that isn't bonded to that Zr atom. In r²SCAN+rVV10 this path's own products lie 0.8 eV above the saddle. In r²SCAN+rVV10 another proposed path, which wasn't followed, has a saddle 0.6 eV lower. Once the gas had left, the ligand moved to another atom. Its own record lists a doubt.", "r²SCAN+rVV10": -0.69, "HSE06-D3(BJ)": -0.71, "rev-vdW-DF2": -0.41, "RPBE": 0.93, "ωB97M-V": -0.73}, {"member": "BCl₃", "note": "F* + BCl₃ → Cl* + BFCl₂. B goes to a bridging F that isn't bonded to that Zr atom. The path also pulls the metal atom from its site. In r²SCAN+rVV10 another proposed path, which wasn't followed, has a saddle 0.3 eV lower. Its own record lists a doubt.", "r²SCAN+rVV10": 0.49, "HSE06-D3(BJ)": 0.34, "rev-vdW-DF2": 0.45, "RPBE": 0.73, "ωB97M-V": 0.53}, {"member": "SiCl₄", "note": "F* + SiCl₄ → Cl* + SiFCl₃. Si goes to a terminal F that isn't bonded to that Zr atom. The path starts after a move of one of the surface's Cl, whose barrier is unknown. In r²SCAN+rVV10 this path's own products lie 0.4 eV above the saddle. No path was converged up to one of its minima, so a higher saddle may lie there. Its path ends far above the lowest product."}, {"member": "TiCl₄", "note": "F* + TiCl₄ → Cl* + TiFCl₃. Ti goes to a bridging F that isn't bonded to that Zr atom. In r²SCAN+rVV10 this path's own products lie 0.4 eV above the saddle. Once the gas had left, the ligand moved to another atom. Its path's highest saddle is another motion's."}], "agreement": {"margin": 0.03, "all methods but RPBE": {"on_each_member's_sign": {"agree": 2, "disagree": 0}, "on_each_pair's_order": {"agree": 1, "disagree": 0}}, "all methods": {"on_each_member's_sign": {"agree": 1, "disagree": 1}, "on_each_pair's_order": {"agree": 0, "disagree": 1}}, "HSE06-D3(BJ) against r²SCAN+rVV10": {"on_each_member's_sign": {"agree": 2, "disagree": 0}, "on_each_pair's_order": {"agree": 1, "disagree": 0}, "mean_difference": -0.085, "mean_absolute_difference_as_percent_of_the_mean_size": 14.4, "mean_absolute_difference_in_changes_between_members_as_percent_of_their_mean_size": 11.0}, "rev-vdW-DF2 against r²SCAN+rVV10": {"on_each_member's_sign": {"agree": 2, "disagree": 0}, "on_each_pair's_order": {"agree": 1, "disagree": 0}, "mean_difference": 0.12, "mean_absolute_difference_as_percent_of_the_mean_size": 27.1, "mean_absolute_difference_in_changes_between_members_as_percent_of_their_mean_size": 27.1}, "ωB97M-V against r²SCAN+rVV10": {"on_each_member's_sign": {"agree": 2, "disagree": 0}, "on_each_pair's_order": {"agree": 1, "disagree": 0}, "mean_difference": 0.0, "mean_absolute_difference_as_percent_of_the_mean_size": 6.8, "mean_absolute_difference_in_changes_between_members_as_percent_of_their_mean_size": 6.8}, "RPBE against r²SCAN+rVV10": {"on_each_member's_sign": {"agree": 1, "disagree": 1}, "on_each_pair's_order": {"agree": 0, "disagree": 1}, "mean_difference": 0.93, "mean_absolute_difference_as_percent_of_the_mean_size": 157.6, "mean_absolute_difference_in_changes_between_members_as_percent_of_their_mean_size": 116.9}}}, {"quantity": "the adsorption energy, in eV", "methods_and_checks": ["A model of a step in thermal atomic layer etching. Materials and reagents are varied systematically, so this pair needn't be a known or workable etch. A star marks what is bound to the surface. Each gas is the one written molecule, though some would condense or form dimers, as those of Al and Ga do strongly. Plane-wave PAW DFT on slabs in the DFT code, with no zero-point terms. A learned potential proposed the structures, r²SCAN+rVV10 converged them, and any other method is a single point on those. This sort missed our check against the temperatures at which chlorosilanes begin to exchange Cl for F on fluoride powders, which tests only an order. Over 14 cases, the path's highest point over the free reagent in r²SCAN+rVV10 put 16 of 22 like pairs (73%) in the measured order, where the mark was 75% and chance gives 50%. No other reagent or sort of surface was tested. Si(CH₃)₄, which doesn't react, lay above SiCl₄ on 5 of the 5 fluorides that have both values, where the mark was 5 of 6. No single step's measured barrier was found. RPBE has no dispersion term, so can put a state that dispersion binds, as it does a large adsorbed molecule, far too high. The methods' agreement is therefore also counted without it. A search with twice the effort and another seed led DFT to a highest saddle or a product over 0.1 eV lower in 8 of 28 repeated cases (by up to 1.19 eV), and to another sort of outcome in 3. On bare oxides alone, it found a lower one in 4 of 7. "], "members": [{"member": "AlCl(CH₃)₂", "note": "F* + AlCl(CH₃)₂ → Cl* + AlF(CH₃)₂. The gas is bound as an adduct, by its Al to the surface's F. Once the gas had left, the ligand moved to another atom. Its own record lists a doubt.", "r²SCAN+rVV10": -1.44, "HSE06-D3(BJ)": -1.64, "rev-vdW-DF2": -1.22, "RPBE": -0.04, "ωB97M-V": -1.5}, {"member": "BCl₃", "note": "F* + BCl₃ → Cl* + BFCl₂. Its own record lists a doubt.", "r²SCAN+rVV10": -0.44, "HSE06-D3(BJ)": -0.52, "rev-vdW-DF2": -0.34, "RPBE": 0.31, "ωB97M-V": -0.47}, {"member": "SiCl₄", "note": "F* + SiCl₄ → Cl* + SiFCl₃. Its own record lists a doubt.", "r²SCAN+rVV10": -0.45, "HSE06-D3(BJ)": -0.59, "rev-vdW-DF2": -0.35, "RPBE": 0.34, "ωB97M-V": -0.5}, {"member": "TiCl₄", "note": "No reliable value was found."}], "agreement": {"margin": 0.03, "all methods but RPBE": {"on_each_member's_sign": {"agree": 3, "disagree": 0}, "on_each_pair's_order": {"agree": 2, "disagree": 0, "too_close_to_tell": 1}}, "all methods": {"on_each_member's_sign": {"agree": 1, "disagree": 2}, "on_each_pair's_order": {"agree": 2, "disagree": 0, "too_close_to_tell": 1}}, "HSE06-D3(BJ) against r²SCAN+rVV10": {"on_each_member's_sign": {"agree": 3, "disagree": 0}, "on_each_pair's_order": {"agree": 2, "disagree": 0, "too_close_to_tell": 1}, "mean_difference": -0.14, "mean_absolute_difference_as_percent_of_the_mean_size": 18.0, "mean_absolute_difference_in_changes_between_members_as_percent_of_their_mean_size": 12.0}, "rev-vdW-DF2 against r²SCAN+rVV10": {"on_each_member's_sign": {"agree": 3, "disagree": 0}, "on_each_pair's_order": {"agree": 2, "disagree": 0, "too_close_to_tell": 1}, "mean_difference": 0.14, "mean_absolute_difference_as_percent_of_the_mean_size": 18.0, "mean_absolute_difference_in_changes_between_members_as_percent_of_their_mean_size": 12.0}, "ωB97M-V against r²SCAN+rVV10": {"on_each_member's_sign": {"agree": 3, "disagree": 0}, "on_each_pair's_order": {"agree": 2, "disagree": 0, "too_close_to_tell": 1}, "mean_difference": -0.0467, "mean_absolute_difference_as_percent_of_the_mean_size": 6.0, "mean_absolute_difference_in_changes_between_members_as_percent_of_their_mean_size": 3.0}, "RPBE against r²SCAN+rVV10": {"on_each_member's_sign": {"agree": 1, "disagree": 2}, "on_each_pair's_order": {"agree": 2, "disagree": 0, "too_close_to_tell": 1}, "mean_difference": 0.98, "mean_absolute_difference_as_percent_of_the_mean_size": 126.2, "mean_absolute_difference_in_changes_between_members_as_percent_of_their_mean_size": 65.0}}}, {"quantity": "the reaction energy, in eV", "methods_and_checks": ["A model of a step in thermal atomic layer etching. Materials and reagents are varied systematically, so this pair needn't be a known or workable etch. A star marks what is bound to the surface. Each gas is the one written molecule, though some would condense or form dimers, as those of Al and Ga do strongly. Plane-wave PAW DFT on slabs in the DFT code, with no zero-point terms. A learned potential proposed the structures, r²SCAN+rVV10 converged them, and any other method is a single point on those. This sort missed our check against the temperatures at which chlorosilanes begin to exchange Cl for F on fluoride powders, which tests only an order. Over 14 cases, the path's highest point over the free reagent in r²SCAN+rVV10 put 16 of 22 like pairs (73%) in the measured order, where the mark was 75% and chance gives 50%. No other reagent or sort of surface was tested. Si(CH₃)₄, which doesn't react, lay above SiCl₄ on 5 of the 5 fluorides that have both values, where the mark was 5 of 6. No single step's measured barrier was found. RPBE has no dispersion term, so can put a state that dispersion binds, as it does a large adsorbed molecule, far too high. The methods' agreement is therefore also counted without it. A search with twice the effort and another seed led DFT to a highest saddle or a product over 0.1 eV lower in 8 of 28 repeated cases (by up to 1.19 eV), and to another sort of outcome in 3. On bare oxides alone, it found a lower one in 4 of 7. "], "members": [{"member": "AlCl(CH₃)₂", "note": "F* + AlCl(CH₃)₂ → Cl* + AlF(CH₃)₂. Once the gas had left, the ligand moved to another atom. A first search with the ligand held on the reacting atom put it 0.3 eV higher in r²SCAN+rVV10. Its own record lists a doubt.", "r²SCAN+rVV10": 0.1, "HSE06-D3(BJ)": -0.03, "rev-vdW-DF2": 0.05, "RPBE": 0.2, "ωB97M-V": 0.09}, {"member": "BCl₃", "note": "No reliable value was found."}, {"member": "SiCl₄", "note": "No reliable value was found."}, {"member": "TiCl₄", "note": "F* + TiCl₄ → Cl* + TiFCl₃. Once the gas had left, the ligand moved to another atom. A first search with the ligand held on the reacting atom put it 0.3 eV higher in r²SCAN+rVV10. Its own record lists a doubt.", "r²SCAN+rVV10": 0.1, "HSE06-D3(BJ)": -0.03, "rev-vdW-DF2": 0.09, "RPBE": 0.18, "ωB97M-V": 0.06}], "agreement": {"margin": 0.03, "all methods but RPBE": {"on_each_member's_sign": {"agree": 0, "disagree": 0, "too_close_to_tell": 2}, "on_each_pair's_order": {"agree": 0, "disagree": 0, "too_close_to_tell": 1}}, "all methods": {"on_each_member's_sign": {"agree": 0, "disagree": 0, "too_close_to_tell": 2}, "on_each_pair's_order": {"agree": 0, "disagree": 0, "too_close_to_tell": 1}}, "HSE06-D3(BJ) against r²SCAN+rVV10": {"on_each_member's_sign": {"agree": 0, "disagree": 0, "too_close_to_tell": 2}, "on_each_pair's_order": {"agree": 0, "disagree": 0, "too_close_to_tell": 1}, "mean_difference": -0.13, "mean_absolute_difference_as_percent_of_the_mean_size": 130.0, "mean_absolute_difference_in_changes_between_members_as_percent_of_their_mean_size": null}, "rev-vdW-DF2 against r²SCAN+rVV10": {"on_each_member's_sign": {"agree": 2, "disagree": 0}, "on_each_pair's_order": {"agree": 0, "disagree": 0, "too_close_to_tell": 1}, "mean_difference": -0.03, "mean_absolute_difference_as_percent_of_the_mean_size": 30.0, "mean_absolute_difference_in_changes_between_members_as_percent_of_their_mean_size": null}, "ωB97M-V against r²SCAN+rVV10": {"on_each_member's_sign": {"agree": 2, "disagree": 0}, "on_each_pair's_order": {"agree": 0, "disagree": 0, "too_close_to_tell": 1}, "mean_difference": -0.025, "mean_absolute_difference_as_percent_of_the_mean_size": 25.0, "mean_absolute_difference_in_changes_between_members_as_percent_of_their_mean_size": null}, "RPBE against r²SCAN+rVV10": {"on_each_member's_sign": {"agree": 2, "disagree": 0}, "on_each_pair's_order": {"agree": 0, "disagree": 0, "too_close_to_tell": 1}, "mean_difference": 0.09, "mean_absolute_difference_as_percent_of_the_mean_size": 90.0, "mean_absolute_difference_in_changes_between_members_as_percent_of_their_mean_size": null}}}]}